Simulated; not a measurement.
{"material": "amorphous Lu₀.₆Zr₀.₄O₁.₇ on GaN", "family": "amorphous insulators on GaN and silicon carbide", "design": {"channel": "GaN", "host": "Lu", "guest": "Zr", "share": 0.4, "nitrogen": 0}, "what": "one cell of amorphous Lu₀.₆Zr₀.₄O₁.₇", "formula": "Lu22Zr15O63", "method": "Quenched from the melt with the learned potential PET-MAD, which also gave the vibrations, and relaxed with its cell in r²SCAN (our DFT code). The gap with vibrations is from one snapshot, so its difference from the gap at rest is noisy. A gap is at Γ. It passes over one filled level for every 20 anions, and up to as many empty ones that are spread over fewer than ten atoms. The optical permittivity is from r²SCAN in VASP.", "check_against_measurements": {"summary": "Barriers for holes were compared with 18 photoemission values from three groups, mostly of simple oxides on GaN. A change of insulator within one group's values was 0.63 eV off, against 1.03 eV for predicting no change, but among the metal oxides alone it was hardly better than predicting no change. Barriers for electrons failed the same check (1.6 eV off, no better than no change), and oxynitrides, the interface's own dipole and the other properties are unchecked.", "properties": {"barrier for holes": {"bar": "missed, with an error in a change of 0.63 eV, where 0.5 was allowed and predicting no change gives 1.03", "least_change_taken_as_resolved": "0.65 eV"}}, "failed": {"barrier for electrons": "an error in a change of 1.63 eV, against a bar of 0.50 and 1.60 for predicting no change"}}, "known_limit": "Against 12 measured cases on GaN and SiC, ten of this method's conduction edges were within about 0.8 eV, as often high as low. MgO's was about 3 eV too low, and that of an oxide of Al and Ti 1.5 eV too high. So a change in the barrier for electrons between insulators was no better than predicting none.", "caveats": ["By our own rule, a cell is partly crystallised if its cations' strongest Bragg peak is over half a perfect crystal's. Glassy ones have 0.15 to 0.4 of it, and some lie between.", "The hybrid's gaps of these glasses can miss those of real films by about 2 eV either way. Silica's is 9.9 eV against a measured 8.9 (Afanas'ev and Stesmans, 2000), and MgO's barriers on GaN are 2.3 eV for holes and 0.1 for electrons, against a measured 1.2 and 2.8 (Supardan and colleagues, 2019)."], "quench_ps": 13.8, "partly_crystallised": false, "density_g_cm3": 7.652, "optical_permittivity_zz": 4.022, "gap_ev": {"r2scan": 3.99, "hse06": 5.168, "dielectric_dependent_pbe0": 5.919, "dielectric_dependent_pbe0_with_vibrations": 5.91}, "cations": {"Lu": {"anions_around": 6.773, "median_bond_angstrom": 2.254}, "Zr": {"anions_around": 6.133, "median_bond_angstrom": 2.113}}, "largest_force_left_ev_angstrom": 0.047, "structure_from_learned_potential": {"lattice_angstrom": [[11.064, 0.0, 0.0], [0.0, 11.064, 0.0], [0.0, 0.0, 11.064]], "sites_fractional": [["Zr", 0.143, 0.8995, 0.6074], ["Zr", 0.3647, 0.7637, 0.9147], ["O", 0.8829, 0.2479, 0.1273], ["Lu", 0.7886, 0.8413, 0.7414], ["Lu", 0.6388, 0.4746, 0.4588], ["O", 0.7299, 0.3808, 0.0426], ["Zr", 0.9853, 0.7066, 0.4548], ["Lu", 0.3868, 0.6318, 0.4732], ["O", 0.0246, 0.8865, 0.4548], ["O", 0.7764, 0.8956, 0.3511], ["Zr", 0.1446, 0.1656, 0.4862], ["O", 0.7732, 0.4333, 0.32], ["O", 0.3848, 0.6698, 0.7534], ["Lu", 0.8052, 0.0862, 0.0031], ["O", 0.4331, 0.1686, 0.9943], ["O", 0.2823, 0.2866, 0.4431], ["O", 0.9177, 0.5282, 0.0471], ["Zr", 0.7207, 0.2808, 0.2328], ["O", 0.9483, 0.8531, 0.8598], ["O", 0.58, 0.6567, 0.4344], ["Lu", 0.0965, 0.9314, 0.9673], ["Lu", 0.3638, 0.9172, 0.4039], ["O", 0.7523, 0.9521, 0.5891], ["O", 0.4827, 0.4946, 0.6011], ["O", 0.7368, 0.1372, 0.3463], ["O", 0.7649, 0.2006, 0.5845], ["O", 0.5526, 0.9391, 0.443], ["O", 0.1799, 0.1065, 0.0079], ["Lu", 0.4744, 0.0968, 0.8163], ["O", 0.8328, 0.7126, 0.562], ["Zr", 0.2722, 0.2626, 0.9738], ["O", 0.5497, 0.6929, 0.9262], ["Lu", 0.6079, 0.1348, 0.5101], ["O", 0.3683, 0.7303, 0.3004], ["Lu", 0.3467, 0.0317, 0.1238], ["Lu", 0.7036, 0.5698, 0.9934], ["Zr", 0.6229, 0.854, 0.9997], ["Zr", 0.4053, 0.2755, 0.3058], ["O", 0.2963, 0.1998, 0.8017], ["Lu", 0.1925, 0.5227, 0.9645], ["O", 0.2561, 0.5153, 0.5602], ["O", 0.8512, 0.3881, 0.8011], ["Zr", 0.9547, 0.6889, 0.9327], ["Lu", 0.9285, 0.5098, 0.2412], ["Lu", 0.3309, 0.3478, 0.6534], ["Lu", 0.6241, 0.0017, 0.2559], ["O", 0.3132, 0.6435, 0.0738], ["O", 0.0647, 0.3772, 0.2631], ["O", 0.2584, 0.0313, 0.5193], ["O", 0.3738, 0.416, 0.0301], ["O", 0.2672, 0.8715, 0.0395], ["O", 0.4582, 0.9159, 0.8839], ["O", 0.9686, 0.0084, 0.1011], ["O", 0.5861, 0.451, 0.8612], ["O", 0.2747, 0.2253, 0.1788], ["O", 0.2347, 0.9346, 0.2597], ["O", 0.5627, 0.299, 0.4114], ["Zr", 0.6805, 0.8044, 0.4871], ["Lu", 0.6932, 0.3092, 0.7217], ["O", 0.6375, 0.1986, 0.8731], ["O", 0.0473, 0.7624, 0.0897], ["Zr", 0.5632, 0.3113, 0.9988], ["O", 0.0336, 0.551, 0.8284], ["O", 0.162, 0.9668, 0.7781], ["O", 0.0209, 0.1399, 0.3593], ["O", 0.7116, 0.4876, 0.6317], ["Zr", 0.2184, 0.7636, 0.1992], ["O", 0.9423, 0.1777, 0.8902], ["O", 0.8027, 0.6494, 0.8204], ["O", 0.2639, 0.4461, 0.8114], ["O", 0.0656, 0.7344, 0.6365], ["O", 0.62, 0.7558, 0.6689], ["O", 0.139, 0.2789, 0.6284], ["O", 0.1861, 0.7096, 0.885], ["O", 0.8882, 0.6849, 0.3031], ["O", 0.2901, 0.7934, 0.54], ["O", 0.1041, 0.3472, 0.0015], ["O", 0.596, 0.5956, 0.1491], ["Lu", 0.0927, 0.1503, 0.7687], ["Lu", 0.0637, 0.1897, 0.1758], ["O", 0.0298, 0.0669, 0.6044], ["O", 0.505, 0.2089, 0.6574], ["O", 0.4437, 0.0943, 0.3001], ["O", 0.1294, 0.6423, 0.321], ["Lu", 0.892, 0.5404, 0.6783], ["O", 0.7367, 0.9441, 0.1159], ["Lu", 0.8777, 0.0417, 0.4681], ["Lu", 0.1615, 0.462, 0.4026], ["Zr", 0.4368, 0.5396, 0.1692], ["Lu", 0.8825, 0.8431, 0.1854], ["O", 0.647, 0.1611, 0.1136], ["O", 0.5039, 0.9094, 0.129], ["O", 0.3669, 0.4793, 0.3281], ["O", 0.9985, 0.5243, 0.5025], ["Lu", 0.1958, 0.6137, 0.7102], ["O", 0.5333, 0.3563, 0.1858], ["O", 0.7903, 0.7403, 0.0375], ["Zr", 0.5582, 0.5984, 0.7351], ["Zr", 0.9172, 0.3531, 0.9621], ["O", 0.7065, 0.955, 0.8773]]}, "structure_after_r2scan": {"lattice_angstrom": [[11.043, 0.198, 0.288], [0.198, 11.048, -0.106], [0.288, -0.106, 11.085]], "sites_fractional": [["Zr", 0.1336, 0.9048, 0.6026], ["Zr", 0.3585, 0.7616, 0.9151], ["O", 0.8919, 0.2682, 0.1397], ["Lu", 0.7911, 0.8394, 0.7347], ["Lu", 0.6366, 0.4705, 0.4661], ["O", 0.7321, 0.3812, 0.0407], ["Zr", 0.9832, 0.7081, 0.4507], ["Lu", 0.3825, 0.6267, 0.4656], ["O", 0.0182, 0.889, 0.4528], ["O", 0.7728, 0.893, 0.3521], ["Zr", 0.143, 0.1713, 0.4925], ["O", 0.7671, 0.4334, 0.3192], ["O", 0.3834, 0.6893, 0.7458], ["Lu", 0.8029, 0.0701, 0.9891], ["O", 0.4483, 0.1637, 0.988], ["O", 0.2787, 0.2863, 0.4409], ["O", 0.9284, 0.5265, 0.0363], ["Zr", 0.7198, 0.2802, 0.2335], ["O", 0.9299, 0.8677, 0.8773], ["O", 0.5782, 0.6574, 0.4409], ["Lu", 0.0947, 0.9313, 0.9686], ["Lu", 0.3653, 0.9145, 0.398], ["O", 0.74, 0.9603, 0.592], ["O", 0.479, 0.4941, 0.6023], ["O", 0.7411, 0.1355, 0.3427], ["O", 0.7696, 0.2053, 0.5747], ["O", 0.5481, 0.9436, 0.4479], ["O", 0.1837, 0.1014, 0.011], ["Lu", 0.5237, 0.0762, 0.8255], ["O", 0.8278, 0.7185, 0.5608], ["Zr", 0.2788, 0.2571, 0.9809], ["O", 0.5453, 0.6882, 0.9183], ["Lu", 0.6088, 0.1352, 0.5157], ["O", 0.3697, 0.7139, 0.2849], ["Lu", 0.3512, 0.0233, 0.1174], ["Lu", 0.7064, 0.5631, 0.9809], ["Zr", 0.6161, 0.8407, 0.0091], ["Zr", 0.405, 0.2731, 0.3022], ["O", 0.2928, 0.2113, 0.8057], ["Lu", 0.1835, 0.524, 0.9584], ["O", 0.2511, 0.5167, 0.559], ["O", 0.8581, 0.3885, 0.8022], ["Zr", 0.9549, 0.6942, 0.93], ["Lu", 0.9236, 0.4999, 0.2318], ["Lu", 0.3291, 0.3529, 0.6585], ["Lu", 0.6271, 0.0035, 0.2584], ["O", 0.305, 0.639, 0.066], ["O", 0.0721, 0.3819, 0.2575], ["O", 0.2551, 0.0309, 0.5163], ["O", 0.3762, 0.4086, 0.0303], ["O", 0.2602, 0.8687, 0.0451], ["O", 0.4513, 0.9166, 0.9133], ["O", 0.9647, 0.01, 0.1103], ["O", 0.5884, 0.4468, 0.8596], ["O", 0.2771, 0.2185, 0.1786], ["O", 0.2373, 0.9325, 0.2624], ["O", 0.5592, 0.2956, 0.4099], ["Zr", 0.6744, 0.8062, 0.4905], ["Lu", 0.7029, 0.3108, 0.7246], ["O", 0.6672, 0.1952, 0.8773], ["O", 0.045, 0.7585, 0.0924], ["Zr", 0.5664, 0.3112, 0.0004], ["O", 0.038, 0.5597, 0.8152], ["O", 0.1573, 0.9635, 0.7756], ["O", 0.023, 0.1473, 0.3671], ["O", 0.7122, 0.4904, 0.6352], ["Zr", 0.213, 0.7633, 0.1998], ["O", 0.9475, 0.1702, 0.8981], ["O", 0.8079, 0.6565, 0.8181], ["O", 0.2771, 0.4721, 0.8045], ["O", 0.0523, 0.7453, 0.6378], ["O", 0.62, 0.7572, 0.6742], ["O", 0.1392, 0.2838, 0.6371], ["O", 0.1737, 0.7212, 0.8877], ["O", 0.8918, 0.6787, 0.3011], ["O", 0.2829, 0.7906, 0.5316], ["O", 0.108, 0.3445, 0.9821], ["O", 0.5879, 0.5983, 0.1338], ["Lu", 0.1053, 0.1533, 0.7768], ["Lu", 0.0629, 0.1841, 0.1817], ["O", 0.0266, 0.0729, 0.6093], ["O", 0.5205, 0.2066, 0.6757], ["O", 0.4433, 0.0915, 0.2955], ["O", 0.135, 0.6471, 0.3279], ["Lu", 0.8974, 0.538, 0.6777], ["O", 0.7335, 0.9367, 0.1085], ["Lu", 0.878, 0.0484, 0.4687], ["Lu", 0.161, 0.4633, 0.4001], ["Zr", 0.43, 0.5442, 0.1673], ["Lu", 0.8778, 0.8375, 0.1849], ["O", 0.6561, 0.1597, 0.1128], ["O", 0.5048, 0.8966, 0.1475], ["O", 0.3631, 0.4746, 0.3263], ["O", 0.9965, 0.5267, 0.5009], ["Lu", 0.1974, 0.6328, 0.7057], ["O", 0.5349, 0.3581, 0.1844], ["O", 0.786, 0.7293, 0.0413], ["Zr", 0.5543, 0.6001, 0.7329], ["Zr", 0.9191, 0.3458, 0.9633], ["O", 0.6842, 0.9512, 0.8747]]}, "run_times": ["r²SCAN and HSE06 on the channel's crystal in our DFT code (4 atoms): 11 s on 16 vCPUs (Intel Xeon).", "melt, quench and vibrations of the glass with PET-MAD, 6 runs (100 atoms): 1,894 to 2,668 s each on 4 vCPUs (AMD EPYC).", "r²SCAN relaxation of the glass in our DFT code, 6 runs (100 atoms): 216 to 602 s each on 16 vCPUs (AMD EPYC).", "levels of the glass in our DFT code, once with HSE06 and twice with dielectric-dependent PBE0, 6 runs (100 atoms): 391 to 844 s each on 16 vCPUs (AMD EPYC, Intel Xeon).", "melt and quench of the insulator on the channel with PET-MAD, 10 runs (285 atoms): 1,438 to 1,776 s each on 16 vCPUs (AMD EPYC).", "r²SCAN relaxation of the stack in our DFT code, 10 runs (375 atoms): 479 to 1,778 s each on 16 vCPUs (AMD EPYC, Intel Xeon)."]}